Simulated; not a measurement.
{"material": "Sb₂Te₃ on SbI₃", "family": "stacked monolayers of unlike semiconductors", "design": {"first": "SbI3", "second": "Sb2Te3"}, "what": "The band offsets of one monolayer on another. The barrier for an electron is the second sheet's conduction edge less the first's, and for a hole the first's valence edge less the second's. Where a sheet's two faces are of different elements, the one named last faces the other sheet. A polar sheet's free structure may be given either way up. No sheet's stability was tested. Structures are Cartesian, in Å.", "method": "Each free sheet is relaxed in r²SCAN+rVV10 within its structure type, after a rough relaxation in PBEsol. Its band edges against the vacuum are HSE06's, with r²SCAN's shift by spin–orbit coupling. A slightly strained common cell, relaxed in r²SCAN+rVV10, adds the dipole that joining makes. It stands for a twisted or incommensurate stack, on which the spacing and binding depend. The sheets' mixing of states and screening of each other are left out, as are excitons, and an alloy is one ordered cell. All is in VASP, without spin polarisation.", "check_against_measurements": {"summary": "No barrier for electrons was scored against a measurement in this family. Five between dichalcogenides of Mo, W or Pt were missed by 0.07 eV on average (Baranowski 2017, Li 2021, Catanzaro 2023, Zhao 2024, Zhang 2025). The one that was found for another sheet, from MoS₂ into BN, is converted from two measurements for holes that disagree (Xing 2020, Huberich 2026), and the calculation is 1.3 eV under their mean. The barrier for holes failed its check, mostly through doubtful measurements that it missed by up to 2.8 eV, as from WSe₂ into SnS₂ (Zribi 2019). It was 0.4 to 0.5 eV too small into BN from three dichalcogenides (Ulstrup 2019, Sushko 2020, Magorrian 2022), and 0.4 too large from MoSe₂ into PbI₂ (Xiao 2020). From WS₂ into GaS it is 0.97 eV, against 0.58 for stoichiometric GaS and 0.92 for a sulphur-poor film (Lu 2021). The least change below is a guess from those misses. No binding energy was checked.", "properties": {"barrier for electrons": {"bar": "unchecked", "least_change_taken_as_resolved": "0.6 eV"}}, "failed": {"barrier for holes": "an error in a change of 1.12 eV, against a bar of 0.35 and 1.07 for predicting no change, mostly through three doubtful measurements among nine"}}, "caution": "Some of these results are doubtful; see the notes after them.", "first": {"name": "SbI3", "formula": "SbI3", "structure_type": "a honeycomb of octahedra, like BiI₃", "edges_against_the_facing_vacuum_eV": {"r2SCAN": {"valence": -6.303, "conduction": -3.848}, "HSE06": {"valence": -6.57, "conduction": -3.783}, "HSE06_with_spin_orbit_shift": {"valence": -6.431, "conduction": -4.015}}, "edges_in_this_cell's_zone": ["0.33 Å⁻¹ from Γ", "Γ"], "gap_eV": 2.416, "least_direct_gap_eV": 2.592, "vacuum_rise_from_far_to_facing_side_eV": 0.0, "before_relaxing": {"symbols": ["I", "I", "I", "Sb", "I", "I", "Sb", "I"], "cell": [[7.034205, 0.0, 0.0], [-3.517102, 6.0918, 0.0], [0.0, 0.0, 17.204883]], "positions": [[1.172367, 2.0306, 7.0], [2.344735, 0.0, 10.204883], [4.68947, -0.0, 7.0], [0.0, 4.0612, 8.602441], [2.344735, 4.0612, 10.204883], [-2.344735, 4.0612, 7.0], [3.517102, 2.0306, 8.602441], [-1.172367, 2.0306, 10.204883]]}, "relaxed": {"symbols": ["I", "I", "I", "Sb", "I", "I", "Sb", "I"], "cell": [[7.439989, 0.0, 0.0], [-3.719994, 6.443219, 0.0], [0.0, 0.0, 17.555142]], "positions": [[1.267696, 2.195714, 7.0], [2.535392, 0.0, 10.555142], [4.904597, 0.0, 7.0], [0.0, 4.295479, 8.777571], [2.452298, 4.247505, 10.555142], [-2.452298, 4.247505, 7.0], [3.719994, 2.14774, 8.777571], [-1.267696, 2.195714, 10.555142]]}}, "second": {"name": "Sb2Te3", "formula": "Sb2Te3", "structure_type": "five planes, like Bi₂Te₃", "edges_against_the_facing_vacuum_eV": {"r2SCAN": {"valence": -5.108, "conduction": -4.169}, "HSE06": {"valence": -5.252, "conduction": -4.156}, "HSE06_with_spin_orbit_shift": {"valence": -5.186, "conduction": -4.468}}, "edges_in_this_cell's_zone": ["0.35 Å⁻¹ from Γ", "Γ"], "gap_eV": 0.718, "least_direct_gap_eV": 0.953, "vacuum_rise_from_far_to_facing_side_eV": 0.0, "before_relaxing": {"symbols": ["Te", "Sb", "Te", "Sb", "Te"], "cell": [[4.245, 0.0, 0.0], [-2.1225, 3.676278, 0.0], [0.0, 0.0, 19.66]], "positions": [[0.0, 0.0, 7.0], [0.0, 2.450852, 8.415], [2.1225, 1.225426, 9.83], [0.0, 0.0, 11.245], [0.0, 2.450852, 12.66]]}, "relaxed": {"symbols": ["Te", "Sb", "Te", "Sb", "Te"], "cell": [[4.262789, 0.0, 0.0], [-2.131394, 3.691684, 0.0], [0.0, 0.0, 21.381159]], "positions": [[0.0, 0.0, 7.0], [0.0, 2.461122, 8.701821], [2.131394, 1.230561, 10.690579], [-0.0, 0.0, 12.679337], [0.0, 2.461122, 14.381159]]}}, "alignment": "type I, with both carriers lowest in Sb₂Te₃", "barriers_from_first_into_second_eV": {"electron": -0.449, "hole": -1.25}, "stack": {"principal_strains": [[0.0166, 0.0166], [-0.0158, -0.0158]], "spacing_A": 3.676, "rigid_binding_meV_per_A2": 11.5, "rise_of_second_sheet_by_the_dipole_eV": 0.004, "before_relaxing": {"symbols": ["I", "I", "I", "Sb", "I", "I", "Sb", "I", "I", "I", "I", "Sb", "I", "I", "Sb", "I", "I", "I", "I", "Sb", "I", "I", "Sb", "I", "I", "I", "I", "Sb", "I", "I", "Sb", "I", "Te", "Sb", "Te", "Sb", "Te", "Te", "Sb", "Te", "Sb", "Te", "Te", "Sb", "Te", "Sb", "Te", "Te", "Sb", "Te", "Sb", "Te", "Te", "Sb", "Te", "Sb", "Te", "Te", "Sb", "Te", "Sb", "Te", "Te", "Sb", "Te", "Sb", "Te", "Te", "Sb", "Te", "Sb", "Te", "Te", "Sb", "Te", "Sb", "Te", "Te", "Sb", "Te", "Sb", "Te", "Te", "Sb", "Te", "Sb", "Te", "Te", "Sb", "Te", "Sb", "Te", "Te", "Sb", "Te", "Sb", "Te"], "cell": [[15.126824, 0.0, 0.0], [-7.563411, 13.100213, 0.0], [0.0, 0.0, 28.563301]], "positions": [[1.288726, 2.232139, 7.0], [2.577452, 0.0, 10.555142], [4.98596, 0.0, 7.0], [0.0, 4.366737, 8.777571], [2.49298, 4.317967, 10.555142], [-2.492979, 4.317967, 7.0], [3.781706, 2.183369, 8.777571], [-1.288726, 2.232139, 10.555142], [-2.492979, 8.782245, 7.0], [-1.204253, 6.550106, 10.555142], [1.204255, 6.550106, 7.0], [-3.781705, 10.916843, 8.777571], [-1.288726, 10.868074, 10.555142], [-6.274685, 10.868074, 7.0], [0.0, 8.733475, 8.777571], [-5.070431, 8.782245, 10.555142], [8.852138, 2.232139, 7.0], [10.140864, 0.0, 10.555142], [12.549372, 0.0, 7.0], [7.563412, 4.366737, 8.777571], [10.056392, 4.317967, 10.555142], [5.070433, 4.317967, 7.0], [11.345118, 2.183369, 8.777571], [6.274686, 2.232139, 10.555142], [5.070433, 8.782245, 7.0], [6.359159, 6.550106, 10.555142], [8.767667, 6.550106, 7.0], [3.781707, 10.916843, 8.777571], [6.274686, 10.868074, 10.555142], [1.288727, 10.868074, 7.0], [7.563412, 8.733475, 8.777571], [2.492981, 8.782245, 10.555142], [12.52782, 3.193126, 21.563301], [10.782418, 1.513612, 19.86148], [10.200617, 3.864932, 17.872722], [12.52782, 3.193126, 15.883964], [10.782418, 1.513612, 14.182142], [9.618815, 6.216252, 21.563301], [7.873413, 4.536738, 19.86148], [7.291612, 6.888057, 17.872722], [9.618815, 6.216252, 15.883964], [7.873413, 4.536738, 14.182142], [8.455213, 2.185417, 21.563301], [6.709811, 0.505903, 19.86148], [6.12801, 2.857223, 17.872722], [8.455213, 2.185417, 15.883964], [6.709811, 0.505903, 14.182142], [6.709811, 9.239378, 21.563301], [4.964409, 7.559864, 19.86148], [4.382608, 9.911183, 17.872722], [6.709811, 9.239378, 15.883964], [4.964409, 7.559864, 14.182142], [5.546209, 5.208543, 21.563301], [3.800807, 3.529029, 19.86148], [3.219006, 5.880349, 17.872722], [5.546209, 5.208543, 15.883964], [3.800807, 3.529029, 14.182142], [4.382607, 1.177709, 21.563301], [-4.926206, 12.598407, 19.86148], [2.055404, 1.849514, 17.872722], [4.382607, 1.177709, 15.883964], [-4.926206, 12.598407, 14.182142], [3.800807, 12.262504, 21.563301], [2.055404, 10.58299, 19.86148], [1.473604, 12.934309, 17.872722], [3.800807, 12.262504, 15.883964], [2.055404, 10.58299, 14.182142], [2.637204, 8.231669, 21.563301], [0.891802, 6.552155, 19.86148], [0.310002, 8.903475, 17.872722], [2.637204, 8.231669, 15.883964], [0.891802, 6.552155, 14.182142], [1.473602, 4.200835, 21.563301], [-0.2718, 2.52132, 19.86148], [-0.853601, 4.87264, 17.872722], [1.473602, 4.200835, 15.883964], [-0.2718, 2.52132, 14.182142], [0.31, 0.17, 21.563301], [6.128011, 11.590698, 19.86148], [13.109621, 0.841806, 17.872722], [0.31, 0.17, 15.883964], [6.128011, 11.590698, 14.182142], [-0.2718, 11.254795, 21.563301], [-2.017202, 9.575281, 19.86148], [-2.599003, 11.926601, 17.872722], [-0.2718, 11.254795, 15.883964], [-2.017202, 9.575281, 14.182142], [-1.435402, 7.223961, 21.563301], [11.94602, 5.544446, 19.86148], [-3.762605, 7.895766, 17.872722], [-1.435402, 7.223961, 15.883964], [11.94602, 5.544446, 14.182142], [-4.344406, 10.247087, 21.563301], [9.037015, 8.567572, 19.86148], [8.455215, 10.918892, 17.872722], [-4.344406, 10.247087, 15.883964], [9.037015, 8.567572, 14.182142]]}, "relaxed": {"symbols": ["I", "I", "I", "Sb", "I", "I", "Sb", "I", "I", "I", "I", "Sb", "I", "I", "Sb", "I", "I", "I", "I", "Sb", "I", "I", "Sb", "I", "I", "I", "I", "Sb", "I", "I", "Sb", "I", "Te", "Sb", "Te", "Sb", "Te", "Te", "Sb", "Te", "Sb", "Te", "Te", "Sb", "Te", "Sb", "Te", "Te", "Sb", "Te", "Sb", "Te", "Te", "Sb", "Te", "Sb", "Te", "Te", "Sb", "Te", "Sb", "Te", "Te", "Sb", "Te", "Sb", "Te", "Te", "Sb", "Te", "Sb", "Te", "Te", "Sb", "Te", "Sb", "Te", "Te", "Sb", "Te", "Sb", "Te", "Te", "Sb", "Te", "Sb", "Te", "Te", "Sb", "Te", "Sb", "Te", "Te", "Sb", "Te", "Sb", "Te"], "cell": [[15.126824, 0.0, 0.0], [-7.563411, 13.100213, 0.0], [0.0, 0.0, 28.677487]], "positions": [[1.299046, 2.263298, 7.010363], [2.597529, 0.020531, 10.475006], [4.963193, 0.021824, 7.0], [0.007902, 4.372675, 8.765331], [2.450419, 4.300975, 10.5276], [-2.493045, 4.287899, 7.007096], [3.793016, 2.182466, 8.750617], [13.798828, 2.249053, 10.509775], [-2.476763, 8.805682, 7.005774], [-1.187894, 6.55798, 10.529466], [1.173724, 6.545909, 7.011181], [-3.777522, 10.905826, 8.746293], [-1.28374, 10.869666, 10.50082], [-6.259826, 10.843882, 7.006187], [0.002506, 8.73209, 8.779343], [-5.05123, 8.819179, 10.497218], [8.854884, 2.256452, 7.006091], [10.169719, -0.026486, 10.526267], [12.518859, -0.006857, 7.011376], [7.56396, 4.365873, 8.763357], [10.045731, 4.283765, 10.541098], [5.094204, 4.307561, 7.006062], [11.341487, 2.194834, 8.759068], [6.254397, 2.268852, 10.539408], [5.093567, 8.795911, 7.004481], [6.40136, 6.549109, 10.536556], [8.745198, 6.539015, 7.004197], [3.769471, 10.922637, 8.75983], [6.269018, 10.823651, 10.497358], [1.303905, 10.841066, 7.007713], [7.553073, 8.723745, 8.746172], [2.479878, 8.784338, 10.521718], [12.526922, 3.190381, 21.676961], [10.785894, 1.51362, 19.950081], [10.201415, 3.86038, 17.92809], [12.524725, 3.198494, 15.917022], [10.791616, 1.528472, 14.186831], [9.619756, 6.213477, 21.675931], [7.872084, 4.537044, 19.955469], [7.293442, 6.887642, 17.929847], [9.615796, 6.211132, 15.915709], [7.867516, 4.536073, 14.1765], [8.452497, 2.18609, 21.676825], [6.710433, 0.504297, 19.952734], [6.130009, 2.860852, 17.927533], [8.45668, 2.189766, 15.910627], [6.712239, 0.492317, 14.180518], [6.711638, 9.240394, 21.676516], [4.960035, 7.560621, 19.949411], [4.376167, 9.915902, 17.940659], [6.703148, 9.234368, 15.93124], [4.952849, 7.56874, 14.18025], [5.549689, 5.211018, 21.676507], [3.797733, 3.528271, 19.950105], [3.223136, 5.886848, 17.938412], [5.549694, 5.205936, 15.909757], [3.811153, 3.519643, 14.189985], [4.382766, 1.178088, 21.677331], [-4.926871, 12.598659, 19.953639], [2.062372, 1.854134, 17.939991], [4.391748, 1.179245, 15.929029], [-4.930042, 12.580099, 14.227231], [3.798446, 12.264695, 21.677203], [2.057933, 10.580226, 19.947654], [1.465504, 12.935537, 17.933129], [3.791753, 12.267737, 15.926065], [2.052727, 10.594752, 14.18489], [2.638954, 8.232795, 21.677358], [0.891598, 6.550763, 19.944191], [0.307762, 8.901617, 17.93795], [2.63583, 8.229321, 15.9087], [0.903568, 6.553478, 14.177446], [1.476855, 4.200592, 21.677487], [-0.271741, 2.524361, 19.950095], [-0.84831, 4.870325, 17.940776], [1.48023, 4.205245, 15.919785], [-0.24716, 2.524399, 14.2051], [0.309968, 0.169295, 21.676604], [6.126152, 11.590722, 19.952056], [13.10516, 0.846726, 17.9397], [0.30929, 0.17345, 15.946054], [6.127027, 11.613608, 14.217337], [-0.275211, 11.256966, 21.677305], [-2.015128, 9.573559, 19.949084], [-2.599728, 11.92396, 17.936079], [-0.269375, 11.256054, 15.914928], [-2.027785, 9.557128, 14.195809], [-1.436281, 7.22112, 21.676955], [-3.176242, 5.54672, 19.949548], [-3.759527, 7.884813, 17.937059], [-1.436156, 7.221779, 15.910841], [-3.1808, 5.547201, 14.173955], [-4.345426, 10.245761, 21.676467], [9.034873, 8.568756, 19.952501], [8.452089, 10.915961, 17.939684], [-4.342613, 10.239408, 15.943179], [9.014885, 8.563069, 14.208462]]}}, "notes_on_the_results": {"warnings": ["One barrier is too near zero for this method to settle the type of alignment."]}, "run_times": ["r²SCAN+rVV10 relaxation of a free sheet in VASP, on 5×5 k-points (8 atoms): 1,264 s on 16 vCPUs (Intel Xeon).", "r²SCAN and HSE06 bands of a free sheet in VASP, on 6×6 k-points (8 atoms): 118 s on 60 vCPUs (AMD EPYC).", "r²SCAN bands of a free sheet with spin–orbit coupling in VASP, on 6×6 k-points (8 atoms): 300 s on 60 vCPUs (Intel Xeon).", "r²SCAN+rVV10 relaxation of a free sheet in VASP, on 8×8 k-points (5 atoms): 645 s on 16 vCPUs (Intel Xeon).", "r²SCAN and HSE06 bands of a free sheet in VASP, on 12×12 k-points (5 atoms): 214 s on 16 vCPUs (Intel Xeon).", "r²SCAN bands of a free sheet with spin–orbit coupling in VASP, on 24×24 k-points (5 atoms): 425 s on 16 vCPUs (AMD EPYC).", "r²SCAN+rVV10 search for the stack's spacing in VASP, on 2×2 k-points (97 atoms): 2,656 s on 60 vCPUs (AMD EPYC).", "r²SCAN+rVV10 relaxation of the stack in VASP, on 2×2 k-points (97 atoms): 3,032 s on 60 vCPUs (AMD EPYC).", "r²SCAN+rVV10 energy and dipole of the stack in VASP, on 2×2 k-points (97 atoms): 1,198 s on 60 vCPUs (Intel Xeon).", "r²SCAN+rVV10 energy and dipole of the stack's lower sheet in VASP, on 2×2 k-points (32 atoms): 388 s on 60 vCPUs (AMD EPYC).", "r²SCAN+rVV10 energy and dipole of the stack's upper sheet in VASP, on 2×2 k-points (65 atoms): 528 s on 60 vCPUs (Intel Xeon)."]}